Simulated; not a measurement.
{"formula": "MnCl2", "space_group": "R-3m", "property": "cell", "units": {"volume": "Å³ per atom", "a": "Å", "c": "Å"}, "notes": ["A calculated cell leaves out zero-point and thermal expansion, unless its method names them.", "The starting structure is a calculated one from the Alexandria database, with 3 atoms in the primitive cell.", "The ground states with a U are in r²SCAN+U+rVV10 (U = 1.7 eV on Mn) and PBE+U (U = 3.9 eV on Mn).", "Each ground state has the lowest of a few collinear magnetic orders, which needn't be the real crystal's.", "A method without structure_from relaxed the crystal itself. Its time sums all of its runs on this crystal, with any search of magnetic orders. A method with structure_from starts from that ground state, whose runs its time leaves out, and so does one with relaxed_again_from, which then relaxes the crystal by its own method. Runs on elements and free atoms, which many crystals share, are mostly left out too. Machines differ, so like runs' times can differ severalfold. K-points are counted before symmetry."], "caution": "Some of these results are doubtful; see the notes after them.", "calculated": {"learned potentials": [{"method": "MACE-MPA-0 (a learned potential that was trained on PBE), at its own relaxed structure and not DFT's", "program": "UPET 0.3.1; MACE 0.3.16; ASE 3.30", "calculation": "a look by learned potentials", "notes": ["If its parts are held together only weakly, the volume can be far off, since the energy then changes little with the gaps between them and no potential has dispersion."], "values": {"volume": 29.52}, "vCPU_hours": 0.43, "longest_run": "The learned potentials MACE-MPA-0, PET-MAD, PET-OMat and PET-OMATPES, relaxation in each (24 atoms): 66 s on 4 vCPUs (AMD EPYC)", "time_is_shared_with": ["PET-OMATPES"]}, {"method": "PET-OMATPES (a learned potential that was trained on r²SCAN), at its own relaxed structure and not DFT's", "program": "UPET 0.3.1; MACE 0.3.16; ASE 3.30", "calculation": "a look by learned potentials", "notes": ["If its parts are held together only weakly, the volume can be far off, since the energy then changes little with the gaps between them and no potential has dispersion."], "values": {"volume": 23.97}, "vCPU_hours": 0.43, "longest_run": "The learned potentials MACE-MPA-0, PET-MAD, PET-OMat and PET-OMATPES, relaxation in each (24 atoms): 66 s on 4 vCPUs (AMD EPYC)", "time_is_shared_with": ["MACE-MPA-0"]}], "the local density approximation": [{"method": "LDA", "program": "our DFT code", "values": {"volume": 20.58, "a": 3.542, "c": 17.047}, "magnetic_order": "antiferromagnetic", "vCPU_hours": 0.78, "longest_run": "Our DFT code, LDA relaxation (6 atoms, 80 k-points, spin-polarised, 8 steps): 66 s on 4 vCPUs (Intel Xeon)"}], "GGAs": [{"method": "AM05", "program": "VASP 6.6.1", "caution": "Some of these results are doubtful; see the notes after them.", "values": {"volume": 35.36, "a": 3.664, "c": 27.375}, "magnetic_order": "antiferromagnetic", "notes_on_the_results": {"notes": ["Its relaxation moved far from the starting structure, so its bonding may differ from the real crystal's."]}}, {"method": "BLYP", "program": "our DFT code", "caution": "Some of these results are doubtful; see the notes after them.", "values": {"volume": 43.15, "a": 3.786, "c": 31.288}, "magnetic_order": "antiferromagnetic", "vCPU_hours": 0.72, "longest_run": "Our DFT code, BLYP relaxation, unconverged (3 atoms, 108 k-points, spin-polarised, 31 steps): 2.0 min on 4 vCPUs (Intel Xeon)", "notes_on_the_results": {"notes": ["Its relaxation moved far from the starting structure, so its bonding may differ from the real crystal's."]}}, {"method": "PBE", "program": "VASP 6.6.1", "values": {"volume": 26.43, "a": 3.7, "c": 20.058}, "magnetic_order": "antiferromagnetic"}, {"method": "PBE", "program": "our DFT code", "values": {"volume": 26.71, "a": 3.698, "c": 20.296}, "magnetic_order": "antiferromagnetic", "vCPU_hours": 0.93, "longest_run": "Our DFT code, PBE relaxation (12 atoms, 128 k-points, spin-polarised, 6 steps): 76 s on 16 vCPUs (Intel Xeon)"}, {"method": "PBEsol", "program": "our DFT code", "values": {"volume": 23.57, "a": 3.611, "c": 18.782}, "magnetic_order": "antiferromagnetic", "vCPU_hours": 0.72, "longest_run": "Our DFT code, PBEsol single point with band energies (12 atoms, 200 k-points, bands at 86 k-points, spin-polarised): 34 s on 16 vCPUs (Intel Xeon)"}, {"method": "PBEsol", "program": "VASP 6.6.1", "values": {"volume": 23.55, "a": 3.613, "c": 18.751}, "magnetic_order": "antiferromagnetic"}, {"method": "revPBE", "program": "our DFT code", "caution": "Some of these results are doubtful; see the notes after them.", "values": {"volume": 32.27, "a": 3.758, "c": 23.743}, "magnetic_order": "antiferromagnetic", "vCPU_hours": 0.71, "longest_run": "Our DFT code, revPBE relaxation (6 atoms, 72 k-points, spin-polarised, 19 steps): 2.0 min on 4 vCPUs (Intel Xeon)"}, {"method": "RPBE", "program": "our DFT code", "values": {"volume": 29.78, "a": 3.776, "c": 21.705}, "magnetic_order": "antiferromagnetic", "vCPU_hours": 0.72, "longest_run": "Our DFT code, RPBE relaxation (6 atoms, 72 k-points, spin-polarised, 13 steps): 53 s on 4 vCPUs (Intel Xeon)"}], "GGAs with dispersion forces": [{"method": "BEEF-vdW", "program": "VASP 6.6.1", "values": {"volume": 24.94, "a": 3.753, "c": 18.398}, "magnetic_order": "antiferromagnetic"}, {"method": "optB86b-vdW", "program": "VASP 6.6.1", "values": {"volume": 22.39, "a": 3.647, "c": 17.493}, "magnetic_order": "antiferromagnetic"}, {"method": "optB88-vdW", "program": "VASP 6.6.1", "values": {"volume": 22.6, "a": 3.669, "c": 17.443}, "magnetic_order": "antiferromagnetic"}, {"method": "PBE+D3", "program": "our DFT code", "caution": "Some of these results are doubtful; see the notes after them.", "values": {"volume": 22.3, "a": 3.639, "c": 17.502}, "magnetic_order": "antiferromagnetic", "vCPU_hours": 0.78, "longest_run": "Our DFT code, PBE+D3 relaxation (12 atoms, 216 k-points, spin-polarised, 2 steps): 41 s on 16 vCPUs (Intel Xeon)"}, {"method": "rev-vdW-DF2", "program": "VASP 6.6.1", "values": {"volume": 22.48, "a": 3.654, "c": 17.501}, "magnetic_order": "antiferromagnetic"}, {"method": "revPBE+D3", "program": "our DFT code", "caution": "Some of these results are doubtful; see the notes after them.", "values": {"volume": 21.86, "a": 3.632, "c": 17.217}, "magnetic_order": "antiferromagnetic", "vCPU_hours": 0.88, "longest_run": "Our DFT code, revPBE+D3 relaxation (6 atoms, 432 k-points, spin-polarised, 7 steps): 47 s on 16 vCPUs (Intel Xeon)"}, {"method": "rVV10", "program": "VASP 6.6.1", "values": {"volume": 22.62, "a": 3.685, "c": 17.304}, "magnetic_order": "antiferromagnetic"}, {"method": "vdW-DF-cx", "program": "VASP 6.6.1", "values": {"volume": 22.62, "a": 3.634, "c": 17.799}, "magnetic_order": "antiferromagnetic"}, {"method": "vdW-DF2", "program": "VASP 6.6.1", "values": {"volume": 24.46, "a": 3.783, "c": 17.763}, "magnetic_order": "antiferromagnetic"}, {"method": "vdW-DF3-opt2", "program": "VASP 6.6.1", "values": {"volume": 22.12, "a": 3.641, "c": 17.345}, "magnetic_order": "antiferromagnetic"}], "meta-GGAs": [{"method": "LAK", "program": "VASP 6.6.1", "values": {"volume": 23.51, "a": 3.741, "c": 17.454}, "magnetic_order": "ferromagnetic, undecided"}, {"method": "MS2", "program": "VASP 6.6.1", "values": {"volume": 24.19, "a": 3.672, "c": 18.645}, "magnetic_order": "antiferromagnetic"}, {"method": "revTPSS", "program": "VASP 6.6.1", "values": {"volume": 28.82, "a": 3.669, "c": 22.254}, "magnetic_order": "antiferromagnetic"}, {"method": "r²SCAN", "program": "our DFT code", "values": {"volume": 23.81, "a": 3.685, "c": 18.222}, "magnetic_order": "antiferromagnetic", "vCPU_hours": 1.1, "longest_run": "Our DFT code, r²SCAN relaxation (6 atoms, 72 k-points, spin-polarised, 12 steps): 1.9 min on 4 vCPUs (Intel Xeon)"}, {"method": "r²SCAN", "program": "VASP 6.6.1", "values": {"volume": 23.76, "a": 3.686, "c": 18.174}, "magnetic_order": "antiferromagnetic"}, {"method": "r²SCAN", "program": "ABINIT 10.8.3", "values": {"volume": 23.75, "a": 3.687, "c": 18.157}, "magnetic_order": "antiferromagnetic"}, {"method": "r²SCAN+D3", "program": "our DFT code", "caution": "Some of these results are doubtful; see the notes after them.", "values": {"volume": 22.53, "a": 3.661, "c": 17.465}, "magnetic_order": "antiferromagnetic", "vCPU_hours": 1.2, "longest_run": "Our DFT code, r²SCAN+D3 relaxation (12 atoms, 216 k-points, spin-polarised, 6 steps): 86 s on 16 vCPUs (Intel Xeon)"}, {"method": "r²SCAN+D4", "program": "our DFT code", "values": {"volume": 22.8, "a": 3.668, "c": 17.611}, "magnetic_order": "antiferromagnetic", "vCPU_hours": 1.4, "longest_run": "Our DFT code, r²SCAN+D4 relaxation (12 atoms, 216 k-points, spin-polarised, 5 steps): 2.4 min on 16 vCPUs (Intel Xeon)"}, {"method": "r²SCAN+rVV10", "program": "our DFT code", "values": {"volume": 22.49, "a": 3.659, "c": 17.454}, "magnetic_order": "antiferromagnetic", "vCPU_hours": 1.5, "longest_run": "Our DFT code, r²SCAN+rVV10 relaxation (12 atoms, 216 k-points, spin-polarised, 6 steps): 1.9 min on 16 vCPUs (Intel Xeon)"}, {"method": "SCAN", "program": "VASP 6.6.1", "values": {"volume": 23.27, "a": 3.674, "c": 17.917}, "magnetic_order": "antiferromagnetic"}], "functionals with a Hubbard U": [{"method": "PBE+U", "program": "our DFT code", "values": {"volume": 27.68, "a": 3.771, "c": 20.229}, "magnetic_order": "ferromagnetic, undecided", "vCPU_hours": 0.18, "longest_run": "Our DFT code, PBE+U relaxation (3 atoms, 108 k-points, spin-polarised, 9 steps): 22 s on 4 vCPUs (Intel Xeon)"}, {"method": "r²SCAN+U+rVV10", "program": "our DFT code", "values": {"volume": 22.86, "a": 3.692, "c": 17.426}, "magnetic_order": "antiferromagnetic", "vCPU_hours": 0.61, "longest_run": "Our DFT code, r²SCAN+U+rVV10 relaxation (3 atoms, 108 k-points, spin-polarised, 10 steps): 45 s on 4 vCPUs (Intel Xeon)"}], "hybrid functionals": [{"method": "B3LYP", "program": "our DFT code", "caution": "Some of these results are doubtful; see the notes after them.", "values": {"volume": 36.24, "a": 3.777, "c": 26.395}, "magnetic_order": "antiferromagnetic, undecided", "vCPU_hours": 28, "longest_run": "Our DFT code, B3LYP relaxation (12 atoms, 36 k-points, spin-polarised, 21 steps): 79 min on 16 vCPUs (Intel Xeon)", "notes_on_the_results": {"notes": ["Its relaxation moved far from the starting structure, so its bonding may differ from the real crystal's."]}}, {"method": "HSE06", "program": "our DFT code", "values": {"volume": 26.43, "a": 3.715, "c": 19.895}, "magnetic_order": "antiferromagnetic, undecided", "vCPU_hours": 8.8, "longest_run": "Our DFT code, HSE06 relaxation (12 atoms, 36 k-points, spin-polarised, 9 steps): 15 min on 16 vCPUs (AMD EPYC)"}, {"method": "HSE06+D3", "program": "our DFT code", "caution": "Some of these results are doubtful; see the notes after them.", "values": {"volume": 22.15, "a": 3.658, "c": 17.208}, "magnetic_order": "antiferromagnetic", "vCPU_hours": 6.2, "longest_run": "Our DFT code, HSE06+D3 relaxation (12 atoms, 36 k-points, spin-polarised, 6 steps): 8.8 min on 16 vCPUs (AMD EPYC)"}, {"method": "HSEsol", "program": "our DFT code", "values": {"volume": 24.16, "a": 3.66, "c": 18.744}, "magnetic_order": "antiferromagnetic", "vCPU_hours": 7.1, "longest_run": "Our DFT code, HSEsol relaxation (12 atoms, 36 k-points, spin-polarised, 8 steps): 12 min on 16 vCPUs (AMD EPYC)"}, {"method": "PBE0", "program": "our DFT code", "values": {"volume": 26.41, "a": 3.714, "c": 19.9}, "magnetic_order": "antiferromagnetic, undecided", "vCPU_hours": 8.9, "longest_run": "Our DFT code, PBE0 relaxation (12 atoms, 36 k-points, spin-polarised, 9 steps): 18 min on 16 vCPUs (AMD EPYC)"}, {"method": "r²SCAN0", "program": "our DFT code", "values": {"volume": 24.14, "a": 3.71, "c": 18.232}, "magnetic_order": "ferromagnetic", "vCPU_hours": 6.0, "longest_run": "Our DFT code, r²SCAN0 relaxation (12 atoms, 36 k-points, spin-polarised, 5 steps): 9.6 min on 16 vCPUs (AMD EPYC)"}, {"method": "r²SCANh", "program": "our DFT code", "values": {"volume": 24.02, "a": 3.701, "c": 18.227}, "magnetic_order": "ferromagnetic, undecided", "vCPU_hours": 4.9, "longest_run": "Our DFT code, r²SCANh relaxation (12 atoms, 36 k-points, spin-polarised, 4 steps): 7.0 min on 16 vCPUs (AMD EPYC)"}]}, "without_a_value": [{"methods": ["r²SCAN-L in VASP"], "why": "Our set-up doesn't run it."}, {"methods": ["OFR2 in VASP"], "why": "Our set-up doesn't run it."}], "notes_on_the_results": {"notes_on_several_methods": [{"methods": ["AM05", "BLYP", "revPBE", "B3LYP"], "note": "Its layers, chains or molecules are all but unbound in this functional, so its volume probably depends on where the relaxation stopped."}, {"methods": ["PBE+D3", "revPBE+D3", "r²SCAN+D3", "HSE06+D3"], "note": "D3's coefficients change steeply with this crystal's size, which may have given it a false cell, energy, modulus or magnetic order."}]}}